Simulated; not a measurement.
{"formula": "Rb2Nd2NpS6", "space_group": "C2/m", "property": "refractive index and optical absorption", "method": {"name": "r²SCAN+rVV10 by independent particles, moved to HSE06's gap, without excitons, local fields, phonons or spin–orbit coupling", "program": "Our DFT code (and our DFT code for the ground state's spin–orbit coupling)", "known_error": "We have no test on magnets or with 4f electrons held in the core, and in our tests on 54 other crystals with direct gaps over 1.2 eV, it missed the refractive index measured below the gap by 3% on average."}, "notes": ["Spin–orbit coupling, which is left out, splits a partly filled f shell, and may change the gap and this spectrum markedly.", "The onsets share the error of HSE06's gap. We have no test on such magnets, and in our tests on four magnetic dioxides of actinides HSE06 missed the measured gap by 0.3 eV on average.", "The remaining notes are on the crystal's structure and ground state.", "Nd is calculated as trivalent, with its 4f electrons held in the core, so their moment and levels are left out. Its PAW file is pslibrary's, regenerated with an added f projector that was set by agreement with VASP.", "A partly filled 5f shell has several states in r²SCAN, and a calculation can end in one that is up to 0.1 eV per atom above the lowest, with another gap and another ranking of the magnetic orders.", "The ground state's moments on neptunium are the spins alone, without the orbital moments that spin–orbit coupling brings. The real moments on neptunium, and their order, may be quite different, or they may vanish.", "r²SCAN puts the filled 5f levels of neptunium too high and the empty ones too low, so the real gap may be much wider than r²SCAN's.", "With spin–orbit coupling a gap in r²SCAN+rVV10 is usually too narrow, so it needn't be nearer the real one than the gap without.", "r²SCAN+rVV10 can choose the wrong magnetic order, or give one to a crystal that really has none."], "caution": "The crystal's structure or ground state is in some doubt; see the notes after the results.", "values": {"refractive_index_at_long_wavelengths": 2.08, "electronic_permittivity": 4.35, "refractive_index_at_589_nm": 2.17, "refractive_index_at_589_nm_by_polarisation": {"perpendicular to the ab plane": 2.04, "along a": 2.23, "along b": 2.23}, "birefringence_at_long_wavelengths": 0.156, "birefringence_at_589_nm": 0.191, "abbe_number": 17, "onset_of_direct_absorption_at_1_per_μm_eV": 3.13, "onset_above_band_gap_eV": 0.19, "onset_of_direct_absorption_at_10_per_μm_eV": 3.9, "direct_absorption_at_589_nm_per_μm": 0, "efficiency_of_an_ideal_solar_cell_0.5_μm_thick_by_direct_absorption_percent": 2.3}, "structure": {"cell": {"a": 7.15, "b": 12.305, "c": 8.1, "beta": 107.44}, "sites": [["Rb", "4g", 0, 0.1705, 0], ["Nd", "4h", 0, 0.3342, 0.5], ["Np", "2c", 0, 0, 0.5], ["S", "4i", 0.251, 0, 0.3079], ["S", "8j", 0.2243, 0.1607, 0.6921]], "relaxed_in": "r²SCAN+rVV10", "starting_structure": "a calculated one from the Alexandria database"}, "ground_state": {"method": "r²SCAN+rVV10", "program": "Our DFT code, and our DFT code for spin–orbit coupling", "energy_above_hull_meV_per_atom": 22, "magnetic_order_without_4f_moments": "antiferromagnetic", "kind_of_order_is_decided_in_this_method": false}, "notes_on_the_results": {"notes": ["Every transition is moved up by 1.46 eV, which makes the least direct gap 2.96 eV, as in HSE06. The band gap in HSE06 is 2.94 eV, and without phonons nothing is absorbed between the two.", "The transition across r²SCAN+rVV10's least direct gap is forbidden or nearly so: its Kane energy 2|p|²/m is under 0.01 eV. The first transition at that point whose mean Kane energy is 1 eV or more lies 1.94 eV higher.", "Some polarisation reaches 1 per μm at 3.09 eV, and at 3.68 eV all of them do, a spread of 0.59 eV. The first polarisation lies along b and the last at 10° from a, 90° apart. In between, the strongest absorption falls back to 0.23 per μm, at 3.53 eV.", "Up to 10 eV, the mean ε₂, smoothed by 0.1 eV, has peaks of 2.4 at 4.1 eV, 5.0 at 5.6 eV and 7.4 at 8.3 eV.", "The mean indices, the absorption, its onsets and the efficiency are from n and k averaged over the three principal polarisations, whose permittivities are the eigenvalues of the complex tensor. The electronic permittivity is the mean of those eigenvalues in the static limit, and so needn't be the mean index squared.", "Sunlight (AM1.5G) offers 2.2 mA/cm² above the band gap of 2.94 eV, of which a film 500 nm thick on a mirror, with no reflection at its front, absorbs 1.0. With only the radiative loss of a perfect absorber with that gap, a film's efficiency would be 2.3%.", "In a magnet one shift for all transitions is crude, and those within an ion's own shell, which colour many such crystals, are missing. With Np, spin–orbit coupling could lower the edge by anything from almost nothing to about 1.2 eV, and no value from this spectrum is corrected for that. If p, d or f levels of Np form a band edge, spin–orbit coupling mixes them, which can brighten a weak or forbidden transition, though not one that parity forbids, and can shrink the spread between polarisations. The 4f electrons of Nd are held in the core, so every transition from or to them is missing, and the real crystal can absorb light below these onsets. r²SCAN+rVV10 misplaces the f levels of Np, so the transitions from or to them are unreliable.", "The remaining notes are on the crystal's structure and ground state.", "The magnetic order is undecided, since the lowest states are too close to rank with confidence. The spins lie 7.1 Å or more apart and hardly couple, so they would be paramagnetic at all but the lowest temperatures.", "The gap depends on the order: in r²SCAN+rVV10 and on the same k-points, another state, with a net moment of 3.0 μB per formula unit, has a gap that is 0.10 eV narrower.", "The earlier builds can't add it with PAW files that hold 4f electrons in the core. The runs started from the ground state's moments, but not from its filling of the f orbitals, and may have ended in another. The two runs' gaps are 1.42 eV with the coupling and 1.58 eV without it, and the gap that is given adds that change to the ground state's own. The run with the coupling was started afresh, and also from the state without it. The starts ended within 0.1 meV per atom of each other, and the first is given."]}, "run_times": {"this_property": ["Our DFT code, HSE06 single point with band energies, 2 runs (22 atoms, 12 k-points, bands at 3 k-points, spin-polarised): 3.9 to 7.3 min each on 32 vCPUs.", "Our DFT code, PBEsol+U single point, 2 runs (22 atoms, 4 k-points, spin-polarised): 8 to 19 s each on 4 vCPUs (AMD EPYC).", "Our DFT code, PBEsol+U single point (22 atoms, 4 k-points, spin-polarised): 34 s on 16 vCPUs (AMD EPYC).", "Our DFT code, PBEsol+U search for the lowest filling of the orbitals (22 atoms, 4 k-points, spin-polarised, light settings): 60 s on 4 vCPUs (AMD EPYC).", "Our DFT code, r²SCAN+rVV10 single point with independent-particle optics, 2 runs (22 atoms, 72 k-points, spin-polarised): 74 s (1 k-point for the optics, 79 empty bands) and 46 min (162 empty bands, k·p interpolation between the k-points) on 16 vCPUs.", "Together these used 19 vCPU-hours."]}}